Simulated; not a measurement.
{"formula": "C19H7BF10O", "space_group": "P-1", "property": "electric field gradients and quadrupole couplings", "method": {"name": "r²SCAN+rVV10", "program": "dft", "known_error": "In our tests on 74 crystals, 83 quadrupole couplings of various elements lay typically 10% from the measured ones, and within 25% four times in five, though small ones can be far off."}, "notes": ["The gradients are for atoms at rest. Vzz is the tensor's principal value of largest size. A coupling is the size of eQVzz/h, for the isotope's tabulated quadrupole moment Q (Stone, IAEA, INDC(NDS)-0833, 2021). A site's number counts its element's sites in the structure's order.", "Our tests had no ²H. Where water or a CH₃, NH₃ or NH₄ group turns, a measured coupling is an average, and can be far smaller.", "The remaining notes are on the crystal's structure and ground state.", "In a crystal of molecules, the gap in r²SCAN+rVV10 was typically 35 to 45% narrower than by G₀W₀ in our tests."], "caution": "Some of these results are doubtful; see the notes after them.", "values": {"sites": {"C1": {"Vzz_1e21_V_per_m2": 2.59, "asymmetry": 0.15}, "C2": {"Vzz_1e21_V_per_m2": 3.01, "asymmetry": 0.15}, "C3": {"Vzz_1e21_V_per_m2": 2.83, "asymmetry": 0.15}, "C4": {"Vzz_1e21_V_per_m2": 4.57, "asymmetry": 0.17}, "C5": {"Vzz_1e21_V_per_m2": 2.75, "asymmetry": 0.46}, "C6": {"Vzz_1e21_V_per_m2": 4.37, "asymmetry": 0.34}, "C7": {"Vzz_1e21_V_per_m2": 3.97, "asymmetry": 0.69}, "C8": {"Vzz_1e21_V_per_m2": 3.09, "asymmetry": 0.11}, "C9": {"Vzz_1e21_V_per_m2": 2.87, "asymmetry": 0.08}, "C10": {"Vzz_1e21_V_per_m2": -1.85, "asymmetry": 0.9}, "C11": {"Vzz_1e21_V_per_m2": 4.09, "asymmetry": 0.6}, "C12": {"Vzz_1e21_V_per_m2": -1.92, "asymmetry": 0.83}, "C13": {"Vzz_1e21_V_per_m2": 3.91, "asymmetry": 0.83}, "C14": {"Vzz_1e21_V_per_m2": 3.91, "asymmetry": 0.76}, "C15": {"Vzz_1e21_V_per_m2": 4.14, "asymmetry": 0.43}, "C16": {"Vzz_1e21_V_per_m2": 3.92, "asymmetry": 0.78}, "C17": {"Vzz_1e21_V_per_m2": 4.03, "asymmetry": 0.64}, "C18": {"Vzz_1e21_V_per_m2": 4.29, "asymmetry": 0.41}, "C19": {"Vzz_1e21_V_per_m2": 4.23, "asymmetry": 0.4}, "H1": {"Vzz_1e21_V_per_m2": 2.91, "asymmetry": 0.06, "isotope": "2H", "quadrupole_coupling_size_MHz": 0.201, "highest_NQR_line_MHz": 0.154}, "H2": {"Vzz_1e21_V_per_m2": 2.66, "asymmetry": 0.09, "isotope": "2H", "quadrupole_coupling_size_MHz": 0.184, "highest_NQR_line_MHz": 0.142}, "H3": {"Vzz_1e21_V_per_m2": 2.86, "asymmetry": 0.07, "isotope": "2H", "quadrupole_coupling_size_MHz": 0.198, "highest_NQR_line_MHz": 0.152}, "H4": {"Vzz_1e21_V_per_m2": 2.86, "asymmetry": 0.06, "isotope": "2H", "quadrupole_coupling_size_MHz": 0.198, "highest_NQR_line_MHz": 0.151}, "H5": {"Vzz_1e21_V_per_m2": 2.64, "asymmetry": 0.09, "isotope": "2H", "quadrupole_coupling_size_MHz": 0.182, "highest_NQR_line_MHz": 0.141}, "H6": {"Vzz_1e21_V_per_m2": 2.87, "asymmetry": 0.05, "isotope": "2H", "quadrupole_coupling_size_MHz": 0.199, "highest_NQR_line_MHz": 0.151}, "H7": {"Vzz_1e21_V_per_m2": 2.89, "asymmetry": 0.05, "isotope": "2H", "quadrupole_coupling_size_MHz": 0.2, "highest_NQR_line_MHz": 0.152}, "B": {"Vzz_1e21_V_per_m2": 3.35, "asymmetry": 0.19, "Vzz_axis": "at 90° to its shortest bond (to O)", "isotope": "11B", "quadrupole_coupling_size_MHz": 3.29, "highest_NQR_line_MHz": 1.65}, "O": {"Vzz_1e21_V_per_m2": 13.7, "asymmetry": 0.24, "isotope": "17O", "quadrupole_coupling_size_MHz": 8.5, "highest_NQR_line_MHz": 2.52}, "F1": {"Vzz_1e21_V_per_m2": 29.0, "asymmetry": 0.12}, "F2": {"Vzz_1e21_V_per_m2": 28.1, "asymmetry": 0.16}, "F3": {"Vzz_1e21_V_per_m2": 28.9, "asymmetry": 0.15}, "F4": {"Vzz_1e21_V_per_m2": 28.3, "asymmetry": 0.16}, "F5": {"Vzz_1e21_V_per_m2": 28.9, "asymmetry": 0.14}, "F6": {"Vzz_1e21_V_per_m2": 29.0, "asymmetry": 0.12}, "F7": {"Vzz_1e21_V_per_m2": 28.2, "asymmetry": 0.19}, "F8": {"Vzz_1e21_V_per_m2": 29.1, "asymmetry": 0.14}, "F9": {"Vzz_1e21_V_per_m2": 28.2, "asymmetry": 0.18}, "F10": {"Vzz_1e21_V_per_m2": 28.9, "asymmetry": 0.12}}}, "structure": {"cell": {"a": 7.368, "b": 10.878, "c": 11.15, "alpha": 118.62, "beta": 90.37, "gamma": 94.42}, "sites": [["C", "2i", 0.0193, 0.2962, 0.3565], ["C", "2i", 0.0253, 0.2889, 0.4775], ["C", "2i", 0.0507, 0.8309, 0.5196], ["C", "2i", 0.0559, 0.807, 0.8932], ["C", "2i", 0.0605, 0.8168, 0.7635], ["C", "2i", 0.0844, 0.5905, 0.1536], ["C", "2i", 0.085, 0.7031, 0.1277], ["C", "2i", 0.1321, 0.9431, 0.6386], ["C", "2i", 0.1364, 0.9364, 0.7602], ["C", "2i", 0.2442, 0.7736, 0.1168], ["C", "2i", 0.2481, 0.5396, 0.162], ["C", "2i", 0.3575, 0.0506, 0.2175], ["C", "2i", 0.3758, 0.0767, 0.3524], ["C", "2i", 0.4051, 0.7216, 0.1305], ["C", "2i", 0.4098, 0.6048, 0.149], ["C", "2i", 0.4361, 0.1572, 0.1934], ["C", "2i", 0.4604, 0.6982, 0.5725], ["C", "2i", 0.4626, 0.1995, 0.4564], ["C", "2i", 0.4726, 0.7199, 0.7055], ["H", "2i", 0.0467, 0.8372, 0.4255], ["H", "2i", 0.0836, 0.1868, 0.0729], ["H", "2i", 0.0781, 0.3902, 0.3553], ["H", "2i", 0.0897, 0.3769, 0.5695], ["H", "2i", 0.1007, 0.7066, 0.8761], ["H", "2i", 0.1935, 0.0362, 0.6371], ["H", "2i", 0.2007, 0.0233, 0.8525], ["B", "2i", 0.2498, 0.9127, 0.104], ["O", "2i", 0.1663, 0.9206, 0.0008], ["F", "2i", 0.0717, 0.469, 0.8292], ["F", "2i", 0.0775, 0.2547, 0.8832], ["F", "2i", 0.2502, 0.4297, 0.1836], ["F", "2i", 0.3049, 0.9834, 0.3892], ["F", "2i", 0.3745, 0.5806, 0.4737], ["F", "2i", 0.3933, 0.6239, 0.735], ["F", "2i", 0.4299, 0.1423, 0.067], ["F", "2i", 0.4324, 0.4424, 0.842], ["F", "2i", 0.4341, 0.2143, 0.8725], ["F", "2i", 0.4711, 0.2191, 0.5838]], "relaxed_in": "r²SCAN+rVV10", "starting_structure": "a measured one from the Crystallography Open Database"}, "ground_state": {"method": "r²SCAN+rVV10", "program": "dft", "energy_above_hull_meV_per_atom": 428, "magnetic_order": "none"}, "notes_on_the_results": {"notes": ["By Löwdin's projections, B's p orbital along the axis of Vzz holds 0.41 electrons, and the two across it 0.73 each on average. These counts move charge from anions to cations, so they compare only between sites with like neighbours, and to about 0.03 electron. In our tests such counts followed large changes of a gradient, but not always those of about 10%.", "Where the asymmetry is near 1, Vzz's sign and axis say little.", "The remaining notes are on the crystal's structure and ground state.", "Its volume ends 7% smaller than in the measured structure from which it began. The calculation leaves out thermal and zero-point expansion."]}, "run_times": {"this_property": ["r²SCAN+rVV10 single point with electric field gradients (76 atoms, 60 k-points): 37 s on 16 vCPUs (Intel Xeon).", "r²SCAN+rVV10 single point (76 atoms, 60 k-points): 93 s on 16 vCPUs (Intel Xeon).", "Together these used 35 vCPU-minutes."]}}